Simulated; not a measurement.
{"formula": "MnHf3N4", "space_group": "I4/mmm", "property": "electric field gradients and quadrupole couplings", "method": {"name": "r²SCAN", "program": "dft", "known_error": "In our tests on 74 crystals, none a known magnet or with a U, 83 quadrupole couplings lay typically 10% from the measured ones, but small ones can be far off, and in four salts with nearly degenerate d orbitals Fe's Mössbauer splittings were mostly 1.6 to 3 times too large."}, "notes": ["The gradients are for atoms at rest. Vzz is the tensor's principal value of largest size. A coupling is the size of eQVzz/h, for the isotope's tabulated quadrupole moment Q (Stone, IAEA, INDC(NDS)-0833, 2021). A site's number counts its element's sites in the structure's order.", "Spin–orbit coupling is left out, which can move the gradients at and beside Hf. In our tests it moved some heavy elements' by next to nothing, and Bi's in Bi₂Se₃ by over half.", "The gradients are those of the magnetic state, whose order, uneven filling of the orbitals or slight distortion can give a site a gradient or an asymmetry that the structure's symmetry forbids. Where it makes a site's atoms differ, the largest is given. An NQR line leaves out the hyperfine field of that order, which would split it.", "The remaining notes are on the crystal's structure and ground state.", "r²SCAN can give a metal moments that are too large, or that the real one lacks, and can choose the wrong order."], "values": {"sites": {"Mn": {"Vzz_1e21_V_per_m2": 1.57, "asymmetry": 0.04, "Vzz_axis": "along c (towards a neighbouring N)", "isotope": "55Mn", "quadrupole_coupling_size_MHz": 12.5, "highest_NQR_line_MHz": 3.76}, "Hf1": {"Vzz_1e21_V_per_m2": -4.02, "asymmetry": 0.05, "isotope": "177Hf", "quadrupole_coupling_size_MHz": 328, "highest_NQR_line_MHz": 70.2}, "Hf2": {"Vzz_1e21_V_per_m2": 2.95, "asymmetry": 0.0, "isotope": "177Hf", "quadrupole_coupling_size_MHz": 240, "highest_NQR_line_MHz": 51.5}, "N1": {"Vzz_1e21_V_per_m2": 1.35, "asymmetry": 0.24, "isotope": "14N", "quadrupole_coupling_size_MHz": 0.669, "highest_NQR_line_MHz": 0.543}, "N2": {"Vzz_1e21_V_per_m2": 0.74, "asymmetry": 0.01, "isotope": "14N", "quadrupole_coupling_size_MHz": 0.367, "highest_NQR_line_MHz": 0.277}}}, "structure": {"cell": {"a": 4.488, "c": 9.054}, "sites": [["Mn", "2a", 0, 0, 0], ["Hf", "2b", 0, 0, 0.5], ["Hf", "4d", 0, 0.5, 0.25], ["N", "4c", 0, 0.5, 0], ["N", "4e", 0, 0, 0.2534]], "relaxed_in": "r²SCAN", "starting_structure": "a calculated one from the Alexandria database"}, "ground_state": {"method": "r²SCAN", "program": "dft", "energy_above_hull_meV_per_atom": 19, "magnetic_order": "antiferromagnetic"}, "notes_on_the_results": {"notes": ["By Löwdin's projections, Mn's d orbitals hold 5.43 electrons, and dxy + dx²−y² − (dxz + dyz)/2 − dz² is −0.01, with z along the axis of Vzz. These counts move charge from anions to cations, so they compare only between sites with like neighbours, and to about 0.03 electron. A positive imbalance makes Vzz more positive, but uneven p orbitals, which aren't counted, often outweigh it.", "At Hf1, Hf2, N1 and N2, a coarser mesh of k-points may change the gradient by up to a quarter, or by 0.04 × 10²¹ V/m² where it is small."]}, "run_times": {"this_property": ["r²SCAN single point with electric field gradients, 2 runs (16 atoms, spin-polarised): 35 s (480 k-points) and 70 s (1,024 k-points) on 16 vCPUs (AMD EPYC).", "r²SCAN single point (16 atoms, 480 k-points, spin-polarised): 51 s on 16 vCPUs (AMD EPYC).", "Together these used 42 vCPU-minutes."]}}